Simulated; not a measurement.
{"formula": "C20H16Cl2O4", "space_group": "P-1", "property": "band gap", "method": {"name": "HSE06, without phonons or spin–orbit coupling, but for the values that name the coupling", "program": "dft", "known_error": ""}, "notes": ["Coordinates of k are in the reciprocal axes of the conventional cell."], "values": {"band_gap_eV": 3.13, "gap_type": "direct", "valence_top_at": "Γ", "conduction_bottom_at": "Γ", "least_direct_gap_eV": 3.13, "band_gap_with_spin_orbit_eV": 3.13}, "structure": {"cell": {"a": 3.836, "b": 8.464, "c": 13.466, "alpha": 78.95, "beta": 86.91, "gamma": 76.59}, "sites": [["C", "2i", 0.0284, 0.0072, 0.4463], ["C", "2i", 0.1516, 0.1288, 0.385], ["C", "2i", 0.2528, 0.2692, 0.4156], ["C", "2i", 0.273, 0.1955, 0.9263], ["C", "2i", 0.3186, 0.1364, 0.8361], ["C", "2i", 0.3255, 0.3527, 0.9253], ["C", "2i", 0.416, 0.2285, 0.7469], ["C", "2i", 0.4262, 0.5186, 0.3511], ["C", "2i", 0.421, 0.4482, 0.8367], ["C", "2i", 0.4685, 0.3861, 0.7471], ["H", "2i", 0.0361, 0.0879, 0.5882], ["H", "2i", 0.1785, 0.1273, 0.3047], ["H", "2i", 0.1968, 0.1211, 0.995], ["H", "2i", 0.1976, 0.5924, 0.3863], ["H", "2i", 0.2918, 0.4006, 0.9952], ["H", "2i", 0.3573, 0.5161, 0.5938], ["H", "2i", 0.4503, 0.1793, 0.6775], ["H", "2i", 0.4639, 0.5701, 0.837], ["O", "2i", 0.2664, 0.2953, 0.501], ["O", "2i", 0.3319, 0.3723, 0.3328], ["Cl", "2i", 0.2561, 0.939, 0.835]], "relaxed_in": "r²SCAN+rVV10", "starting_structure": "a measured one from the Crystallography Open Database"}, "ground_state": {"method": "r²SCAN+rVV10", "program": "dft", "energy_above_hull_meV_per_atom": 241, "band_gap_eV": 2.37, "magnetic_order": "none"}, "notes_on_the_results": {"notes": ["The conduction bands are as low at the zone-boundary point k = (0, 0, 0.5), to within 0.01 eV.", "Spin–orbit coupling doesn't change the gap in r²SCAN on this structure, and so is taken not to change HSE06's.", "The remaining notes are on the crystal's structure and ground state.", "Its volume ends 6% smaller than in the measured structure from which it began. The calculation leaves out thermal and zero-point expansion."]}, "run_times": {"this_property": ["HSE06 single point with band energies (42 atoms, 24 k-points, bands at 5 k-points): 27 s on 16 vCPUs (AMD EPYC).", "r²SCAN single point, 2 runs (42 atoms): 5 s (24 k-points) and 15 s (108 k-points) on 16 vCPUs (AMD EPYC).", "r²SCAN single point with band energies, 2 runs (42 atoms, 24 k-points): 7 s (bands at 44 k-points) and 19 s (bands at 140 k-points) on 16 vCPUs (AMD EPYC).", "r²SCAN+SOC single point with band energies (42 atoms, 24 k-points, with a search for the band edges over many further k-points): 22 s on 16 vCPUs (AMD EPYC).", "Together these used 25 vCPU-minutes.", "Of these, the runs added for a study of the band edges with spin–orbit coupling (methods run: r²SCAN, r²SCAN+SOC) used 18 vCPU-minutes.", "A calculation may also rest on runs that weren't added for it."]}}